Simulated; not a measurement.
{"formula": "GaVO4", "space_group": "Cmcm", "property": "effective masses", "method": {"name": "r²SCAN without spin–orbit coupling or phonons, as the bare bands' conductivity masses, averaged over each edge's carriers at 300 K", "program": "The DFT code and BoltzTraP2 26.3.1", "known_error": "We have no test on bands as narrow as its electrons', whose masses depend strongly on the functional, and whose real carriers often hop as small polarons, while in our tests the holes' masses of nine semiconductors were 13% off HSE06's."}, "notes": ["A carrier's mass is the harmonic mean over directions.", "The distance to the next band is the least at one k-point, among the states within 0.1 eV of the edge.", "Coordinates of k are in the reciprocal axes of the conventional cell.", "The remaining notes are on the crystal's structure and ground state.", "In our tests on thirteen oxides of pentavalent V, the gap in r²SCAN was from 13% narrower than the measured one to 30% wider, and more often wider."], "structure": {"cell": {"a": 5.577, "b": 8.191, "c": 6.017}, "sites": [["Ga", "4a", 0, 0, 0], ["V", "4c", 0, 0.358, 0.25], ["O", "8f", 0, 0.238, 0.0297], ["O", "8g", 0.2337, 0.9794, 0.25]], "relaxed_in": "r²SCAN", "starting_structure": "a calculated one from the Alexandria database"}, "values": {"electron_mass_mₑ": 4.8, "electron_masses_by_direction_mₑ": {"along c": 3.4, "along a": 5.7, "along b": 6.8}, "electron_density_of_states_mass_mₑ": 9.7, "effective_density_of_conduction_states_at_300_K_per_cm3": 7.5e+20, "conduction_bottom_at": "near k = (0.18, 1, 0)", "distance_to_the_next_conduction_band_eV": 0.0, "hole_mass_mₑ": 1.9, "hole_masses_by_direction_mₑ": {"along a": 1.3, "along b": 2.0, "along c": 3.5}, "hole_density_of_states_mass_mₑ": 2.0, "effective_density_of_valence_states_at_300_K_per_cm3": 7.1e+19, "valence_top_at": "Γ", "distance_to_the_next_valence_band_eV": 0.31}, "ground_state": {"method": "r²SCAN", "program": "dft", "energy_above_hull_meV_per_atom": 0, "magnetic_order": "none"}, "run_times": {"this_property": ["r²SCAN single point with band energies, 2 runs (12 atoms, 60 k-points): 6 s (bands at 1 k-point) and 15 s (bands at 78 k-points) on 4 vCPUs (AMD EPYC).", "r²SCAN single point with band energies, 4 runs (12 atoms, 60 k-points): from 5 s (bands at 298 k-points) to 15 s (bands at 209 k-points) on 16 vCPUs, summing to 42 s.", "BoltzTraP2, band interpolation and Boltzmann transport (12 atoms, 7 bands, 545 irreducible k-points): 8 s on 4 vCPUs (Intel Xeon).", "Together these used 13 vCPU-minutes."]}}